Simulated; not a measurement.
{"formula": "CuInTe2", "space_group": "I-42d", "property": "sound speeds, the Debye temperature, and rough estimates of the thermal conductivity", "method": {"name": "Christoffel's equation for sound, starting from the crystal as relaxed in revTPSS", "program": "VASP 6.6.1", "run_in": "revTPSS", "by_quantity": ["Debye temperature, longitudinal speed of sound, transverse speed of sound: revTPSS, from the elastic constants"], "in_general": "The elastic constants, from strained cells in the ground state's own method, give the speeds and the Debye temperature. Cahill's model gives the conductivity of a glass, and Slack's formula a rough one for the crystal, with no scattering calculated and the anharmonicity guessed from Poisson's ratio. In our test on 51 measured crystals, with r²SCAN's elastic constants, Slack's was typically off by a factor of 2.6, either way. The ground state's own program gives the stresses. Our own scripts fit the elastic constants to them, and apply the published formulas."}, "structure": {"cell": {"a": 6.219, "c": 12.41}, "sites": [["Cu", "4a", 0, 0, 0], ["In", "4b", 0, 0, 0.5], ["Te", "8d", 0.2145, 0.25, 0.125]], "relaxed_in": "revTPSS", "starting_structure": "a measured one from the Crystallography Open Database"}, "values": {"longitudinal_sound_speed_of_a_polycrystal_in_km/s": 3.52, "shear_sound_speed_of_a_polycrystal_in_km/s": 1.81, "Debye_mean_of_the_sound_speeds_in_km/s": 2.01, "highest_sound_speed_in_any_direction_in_km/s": 3.75, "lowest_sound_speed_in_any_direction_in_km/s": 1.42, "acoustic_impedance_of_a_polycrystal_in_MRayl": 21.1, "Debye_temperature_from_the_elastic_constants_in_K": 193, "least_lattice_thermal_conductivity_at_300_K_by_Cahill's_model_in_W/(m_K)": 0.4, "lattice_thermal_conductivity_at_300_K_by_Slack's_formula_in_W/(m_K)": 1.7}, "notes_on_the_results": {"notes": ["Sound, from the elastic constants by VASP's revTPSS: in a polycrystal 3.52 km/s lengthwise and 1.81 in shear, from a bulk modulus of 47.9 GPa, a shear modulus of 19.7 GPa and a density of 6.00 g/cm³. Its acoustic impedance is 21.1 MRayl.", "The three waves' speeds in km/s are 3.28, 2.15 and 2.12 along a; 3.25, 2.12 and 2.12 along c. Over all directions they range from 1.42 to 3.75.", "Debye temperature: 193 K, from a mean speed of 2.01 km/s, which is over the single crystal's directions and weights the slowest waves most.", "Cahill's model gives 0.40 W/(m K) at 300 K for the conductivity that its lattice would have as a glass, which is roughly the least that it could have.", "Slack's formula gives 1.7 W/(m K) at 300 K, for 8 atoms in the primitive cell and a Grüneisen parameter of 1.90, which is only guessed from Poisson's ratio, 0.32. No scattering of phonons was calculated."]}, "run_times": {"this_calculation": ["The learned potential PET-OMat, finite-difference Hessian to precondition DFT's relaxation, 4 runs (8 atoms): 9 to 11 s each on 4 vCPUs (AMD EPYC), summing to 40 s.", "VASP, revTPSS relaxation in a fixed cell for the elastic constants, 4 runs (8 atoms, 11×11×11 k-mesh, 3 steps): 11 to 23 min each on 32 vCPUs, summing to 71 min.", "Together these used 38 vCPU-hours."]}}